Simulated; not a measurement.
{"material": "amorphous La₂Si₂O₇", "defect": "Al in place of Si", "method": "These results are calculated by density functional theory, in the hybrid HSE06 unless a key names another functional. The film is modelled by 6 periodic cells, with no surface, which were chosen from 8 for a low energy, a wide gap and few dangling bonds. First the learned potential PET-MAD-S 1.6 quenched them from the melt at about 70 K/ps, with springs to keep hot anions from pairing. r²SCAN then aged each by keeping whichever of over 100 local disturbances lowered it, and r²SCAN+rVV10 relaxed it to zero stress. Plain r²SCAN then relaxed its atoms once more. Each site is a random Si atom of a cell. The film only relaxes about the defect, and isn't melted or annealed with it, so an impurity that was there during growth may be bonded otherwise. Our plane-wave PAW DFT code relaxed each charge at fixed volume and spin, first in r²SCAN (500 eV) from distorted starts and from the neighbouring charges' structures, and then in HSE06 (450 eV) from the best of those, at Γ. Spin–orbit coupling and zero-point motion are left out. Charged cells have Kumagai and Oba's correction, and vertical levels that of Gake et al., both in our own code, with the film's dielectric constants from perturbation theory in r²SCAN, at Γ in one to three of its cells.", "known_error": "In our tests, mostly on vacancies, H and main-group guests in oxides and nitrides, a site's thermodynamic level in HSE06 moved by 0.05 eV in VASP at the same structures (root mean square), by 0.2 in a cell four times as large, and by 0.2 with 60% more starts, which moved a mean of six sites by 0.1. Most hardly moved, and a few by 1 eV or more. Those starts moved HSE06's vertical levels by 0.4 eV, and formation energies in both HSE06 and r²SCAN by 0.2, apart from two sites in Si₃N₄. Where we compared them, HSE06's gaps of such cells lay from about 1.5 eV under measured ones (SiO₂ and AlN) to about 1 over (Nb₂O₅), so whether a level near an edge is in a real film's gap isn't settled.", "check_against_measurements": "In HSE06, eleven vertical levels in amorphous oxides were 0.9 eV from measured absorption, photoemission and detrapping energies (root mean square), which misses our bar of 0.6, though an absorption also has the attraction that these leave out. The error in a change was 1.2 eV, against 2.1 for predicting none. HSE06's thermodynamic levels in two silicate glasses failed against redox potentials in melts: under 80% of pairs were in order, and changes were worse than predicting none. A melt compensates each charge and these cells don't, and the errors follow the defect's charge, by about 1 eV for each unit.", "definitions": "A level is the Fermi level at which two relaxed charges are equal in energy, whatever barrier lies between them. A vertical level keeps the atoms of its first charge, and has no attraction between electron and hole. Each method's edges are its own highest filled and lowest empty levels of the same cell with nothing added. They can be tail states, and they and the film's own traps can lie on the miscoordinated atoms that a fast quench leaves. U is the level at which a charge gains an electron less that at which it loses one. It is given only at sites where every carrier is on or beside the defect, and the spin on the Al changes in both steps with no bond between anions made or broken, so its mean needn't be the difference of the mean levels. A carrier counts as spread if under about half of it lies in a sphere of 15 atoms' volume. So small a cell can't hold a shallow, hydrogen-like state. A state with no unpaired electron is spin-restricted. Each method has its own state of each charge, which is the lowest that it found, except that one with a spread carrier has to be 0.7 eV lower to count, and one with a carrier trapped elsewhere 0.5 eV. Charges that weren't tried can be lower, as the film itself can trap further carriers. A bond is any contact within 0.45 Å of the covalent radii's sum that no third atom bridges at over 80°. Formation energies have the Fermi level at the method's own valence edge, and exchange atoms with fcc Al and Si. They leave out what the glass itself gained, where undoing the defect shows a gain. If the Al held all the change, its formal valence would be the charge plus 4. An atom's spin or share is that in its Voronoi cell.", "charges_tried": ["0", "−1"], "site": "2 of 6", "place_angstrom": [5.38, 0.68, 7.8], "bonds_of_the_Si_that_was_there_in_r2scan": "O at 1.58, O at 1.60, O at 1.66, O at 1.68 Å", "the_host_cells_atoms_by_number_of_bonds_in_r2scan": {"La": {"6": 3, "7": 6, "8": 11}, "O": {"2": 3, "3": 46, "4": 21}, "Si": {"4": 20}}, "structure_before_relaxing_made_from_the_r2scan_host": {"lattice_angstrom": [[11.827, -0.189, -0.436], [-0.199, 11.083, 0.387], [-0.418, 0.364, 11.994]], "positions_angstrom": {"La1": [1.03, 6.84, 3.81], "La2": [10.43, 5.67, 6.01], "La3": [8.43, 5.66, 9.57], "La4": [3.99, 1.27, 1.88], "La5": [2.91, 9.39, 6.31], "La6": [5.82, 4.3, 0.14], "La7": [7.05, 10.59, 5.03], "La8": [8.84, 6.11, 2.24], "La9": [1.8, 6.75, 9.69], "La10": [2.69, 10.22, 9.88], "La11": [7.77, 9.98, 1.3], "La12": [11.55, 1.12, 1.29], "La13": [2.99, 3.25, 8.86], "La14": [9.23, 2.0, 6.92], "La15": [5.1, 6.84, 8.0], "La16": [2.03, 3.06, 4.61], "La17": [10.99, 10.38, 5.57], "La18": [5.8, 3.87, 4.61], "La19": [10.89, 8.59, 11.68], "La20": [8.29, 9.49, 8.28], "O21": [2.77, 7.09, 5.68], "O22": [8.95, 10.99, 6.29], "O23": [1.11, 5.15, 5.8], "O24": [4.07, 0.0, 7.26], "O25": [2.17, 2.31, 6.85], "O26": [2.13, 4.99, 2.81], "O27": [11.23, 2.18, 9.66], "O28": [1.05, 8.43, 1.99], "O29": [6.11, 4.75, 8.75], "O30": [0.45, 8.97, 9.79], "O31": [10.27, 4.05, 8.0], "O32": [6.45, 2.63, 1.75], "O33": [5.21, 0.39, 9.42], "O34": [1.73, 1.18, 9.04], "O35": [5.89, 10.26, 2.7], "O36": [4.79, 6.58, 1.01], "O37": [1.58, 9.41, 4.34], "O38": [9.56, 0.3, 8.83], "O39": [3.09, 4.09, 12.76], "O40": [-0.1, 6.92, 8.24], "O41": [9.83, 8.36, 1.66], "O42": [7.16, 8.4, 6.33], "O43": [2.78, 8.4, 11.36], "O44": [4.95, 7.71, 3.37], "O45": [5.21, 2.36, 7.78], "O46": [7.23, 3.42, 6.64], "O47": [10.95, 10.37, 3.06], "O48": [11.35, 2.41, 3.29], "O49": [6.78, 0.2, 7.2], "O50": [1.0, 4.36, 9.55], "O51": [6.89, 7.72, 9.32], "O52": [4.47, 0.16, -0.29], "O53": [9.88, 7.75, 9.54], "O54": [4.22, 6.35, 10.51], "O55": [8.41, 6.4, 4.69], "O56": [9.17, 1.73, 11.07], "O57": [7.08, 7.73, 1.85], "O58": [10.85, 7.92, 4.13], "O59": [8.65, 9.45, 3.68], "O60": [6.31, 5.38, 2.65], "O61": [6.08, 6.04, 5.99], "O62": [8.91, 3.49, 2.67], "O63": [4.16, 2.32, 3.9], "O64": [11.52, 1.29, 6.61], "O65": [6.67, 1.3, 11.32], "O66": [3.29, 8.36, 8.47], "O67": [7.57, 3.89, 11.29], "O68": [4.69, 9.82, 4.89], "O69": [1.9, 2.44, 2.27], "O70": [10.53, 5.81, 0.51], "O71": [3.0, 5.49, 7.84], "O72": [7.98, 9.22, 11.2], "O73": [10.54, 4.64, 10.42], "O74": [7.57, 2.56, 9.08], "O75": [4.69, 2.82, 10.55], "O76": [8.45, 6.34, 7.27], "O77": [5.42, 8.64, 11.3], "O78": [10.81, 5.09, 3.42], "O79": [3.41, 9.66, 2.52], "O80": [0.43, 6.75, 11.61], "O81": [10.78, 11.03, 11.55], "O82": [7.37, 1.86, 4.06], "O83": [1.22, 10.73, 7.26], "O84": [10.42, 8.93, 7.3], "O85": [7.2, 6.57, 11.58], "O86": [9.87, 3.5, 5.2], "O87": [1.48, 11.13, 2.13], "O88": [0.69, 4.02, 0.8], "O89": [3.65, 4.54, 5.53], "O90": [8.69, 1.0, 1.83], "Si91": [10.1, 8.98, 3.14], "Si92": [1.76, 9.68, 2.75], "Si93": [4.15, 7.63, 11.54], "Si94": [7.51, 6.82, 5.98], "Si95": [6.5, 3.36, 8.05], "Si96": [2.63, 5.58, 6.24], "Si97": [6.91, 8.04, 10.94], "Si98": [-0.56, 5.61, 12.13], "Si99": [1.21, 1.16, 7.49], "Si100": [10.27, 0.93, 10.11], "Si101": [11.28, 3.74, 9.22], "Si102": [10.29, 3.56, 3.65], "Si103": [7.83, 2.18, 2.52], "Si104": [4.75, 9.32, 3.36], "Si105": [7.74, 2.42, 10.74], "Si106": [2.14, 3.92, 1.61], "Si107": [5.8, 6.87, 2.28], "Si108": [11.1, 8.06, 8.48], "Si109": [5.1, 1.28, 10.8], "Al110": [5.38, 0.68, 7.8]}}, "gap_in_hse06_ev": 5.89, "gap_in_r2scan_ev": 4.62, "levels": [{"charges": "0/−1", "above_valence_edge_in_hse06_ev": 1.1, "below_conduction_edge_in_hse06_ev": 4.8, "above_valence_edge_in_r2scan_ev": 0.38, "notes_on_hse06": ["Here the spin changes on the atoms beside the Al, and hardly on the Al itself."]}], "vertical_levels": [{"from_charge": "0", "to_charge": "−1", "above_valence_edge_in_hse06_ev": 3.1, "below_conduction_edge_in_hse06_ev": 2.79}], "states_in_hse06": [{"charge": "0", "unpaired_electrons": 1, "carriers": "on or beside the defect", "lowest_of_the_charges_tried_at_fermi_levels": "below 1.10 eV", "formation_energy_in_r2scan_ev": 2.18, "bonds_of_the_added_Al": "O at 1.71, O at 1.76, O at 1.77, O at 1.78 Å", "atoms_with_most_spin": [{"atom": "O24", "spin": 0.87, "from_the_added_atom_angstrom": 1.8, "bonds": "Al at 1.77, La at 2.45 Å"}], "unpaired_electrons_tried_in_either_method": [1], "starts": {"HSE06": 3, "r²SCAN": 9}, "largest_force_ev_per_angstrom": 0.021, "relaxed_positions_of_atoms_that_moved_over_0.15_angstrom": {"La10": [2.52, 10.22, 10.01], "La17": [11.11, 10.29, 5.59], "O22": [9.06, 10.97, 6.19], "O24": [4.27, 0.38, 6.38], "O25": [2.33, 2.2, 6.81], "O27": [11.26, 2.2, 9.84], "O29": [6.28, 4.87, 8.74], "O33": [4.77, 0.53, 9.2], "O37": [1.46, 9.59, 4.48], "O44": [4.85, 7.68, 3.25], "O45": [5.21, 2.65, 7.68], "O46": [7.35, 3.49, 6.57], "O49": [6.9, 0.15, 7.11], "O56": [9.06, 1.65, 11.01], "O64": [11.64, 1.25, 6.5], "O65": [6.55, 1.21, 11.07], "O66": [3.33, 8.51, 8.49], "O68": [4.83, 9.59, 5.0], "O79": [3.36, 9.77, 2.75], "O83": [1.37, 10.67, 7.45], "Si92": [1.7, 9.74, 2.87], "Si95": [6.58, 3.49, 7.97], "Si105": [7.66, 2.36, 10.62], "Si109": [4.95, 1.28, 10.66], "Al110": [5.44, 0.89, 7.61]}}, {"charge": "−1", "unpaired_electrons": 0, "lowest_of_the_charges_tried_at_fermi_levels": "above 1.10 eV", "formation_energy_in_r2scan_ev": 2.55, "correction_included_in_hse06_ev": 0.15, "bonds_of_the_added_Al": "O at 1.70, O at 1.72, O at 1.77, O at 1.81 Å", "unpaired_electrons_tried_in_either_method": [0], "starts": {"HSE06": 1, "r²SCAN": 8}, "largest_force_ev_per_angstrom": 0.042, "relaxed_positions_of_atoms_that_moved_over_0.15_angstrom": {"O24": [4.05, -0.19, 7.29], "O33": [5.07, 0.44, 9.5], "O49": [6.94, 0.17, 7.14], "O52": [4.49, 0.27, -0.14]}}]}